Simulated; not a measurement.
{"material": "amorphous SiO₂/largely crystalline HfO₂ with an oxide layer of 75% Mg and 25% Ga", "family": "dipole layers between amorphous silica and largely crystalline hafnia", "design": {"dopant": "Ga", "codopant": "Mg", "share": 75}, "added_cations_1e14_per_cm2": {"Ga": 1.81, "Mg": 5.44}, "method": "Learned potentials made this structure. NEP89 quenched the two films, and PET-MAD relaxed them, and then, with every mass set to 25 u, melted the middle of the stack at 5000 K, held it at 3200 K for 4.5 ps, cooled it to 1400 K in 9 ps and then to 100 K, and relaxed it. r²SCAN at 500 eV (PAW, Γ point, dipole correction) then relaxed it for up to 12 steps, towards 0.12 eV/Å. Atoms tagged 0 stayed where the potentials put them, and those tagged 2 moved as one body. The undoped stacks' and crystalline oxides' values were calculated beforehand in the DFT code, with the same PAW files. A threshold shift is the vacuum step of a blank, which is the same stack with a layer of HfO₂, less this stack's.", "check_against_measurements": "This method missed its check: for six elements, differences between mean shifts were 0.32 V off, where 0.25 was allowed and predicting no change gives 0.44. That supports a large change's direction, and not its size. The other quantities are unchecked. No measured shift was compared for Ga.", "limits": "There is no silicon channel, gate metal or fixed charge, and the layer was put at the interface by hand. The potentials have no explicit long-range electrostatics. PET-MAD's energies favour large dipoles more than r²SCAN's do, so it probably exaggerates differences between layers. The slab's free faces can set its gap. The melt's height is fixed by an assumed volume for each oxide, which the added thickness mostly repeats.", "note": "This is one small glass. Its step scatters from glass to glass by 0.6 to 1.2 V, depending on the layer, so only the mean of many is a prediction. A state's shares are as the DFT code divides it among the atoms, and another division would give other shares.", "zero_of_the_shifts": "The blank only adds HfO₂ to HfO₂, which should shift nothing, yet its vacuum step lies 0.26 ± 0.05 V from that of the stack with no layer, for an unknown cause. So the zero of these shifts is unsure by about that much, and those from the blank were mostly more negative than the measured ones. This layer's mean shift is negative from the blank and positive from the stack with no layer, so the calculation doesn't show which way it moves a threshold.", "threshold_shift_of_all_cells_V": {"mean": -0.257, "standard_error": 0.077, "cells": 128, "mean_from_the_stack_with_no_layer": 0.007}, "r2SCAN": {"vacuum_step_hafnia_less_silica_eV": -0.604, "slab_gap_eV": 4.056, "highest_filled_state_shares": {"O": 0.94, "Si": 0.0, "Hf": 0.06, "Mg": 0.0, "Ga": 0.0}, "lowest_empty_state_shares": {"O": 0.57, "Si": 0.07, "Hf": 0.18, "Mg": 0.04, "Ga": 0.14}, "threshold_shift_V": -0.735, "largest_force_left_eV_per_angstrom": 0.07, "dopants": {"Ga": {"effective_coordination_number": 3.96, "oxygen_bond_angstrom": 1.872, "share_of_its_oxygens_on_Si": 0.62, "share_of_its_oxygens_on_Hf": 0.5}, "Mg": {"effective_coordination_number": 4.71, "oxygen_bond_angstrom": 2.042, "share_of_its_oxygens_on_Si": 0.58, "share_of_its_oxygens_on_Hf": 0.54}}, "Si_O_Si_bridges": 40, "oxygens_on_one_Si": 16, "O_O_bonds": 0}, "structure_from_the_learned_potentials": {"cell_angstrom": [10.5, 10.5, 29.0], "elements": "O Si O O O O Si O O O Si O O O Si O O Si O Si O Si O O O Si O Si Si O Si Si O O O O Si O O O O O Si O O O O O Si Si Si Si O O O O O O O O Si O O Si Si Si O O Si O Si O Hf O O O Hf Hf Hf O O O Hf Hf O O O Hf Hf O O Hf O O O O Hf O O Hf Hf Hf O O O O O O Hf O Hf O O O O O Hf O Hf Hf O Hf O Hf O O O O O O Hf O Hf O O O O O Hf Hf O O O O O Mg O Mg O Ga Mg Mg Mg O O O O O O Mg Ga", "tags": "10101111011001011011101010001011110111000010000100101010010000010110110022222221112212211212111112211222112221112121212121212121221122121211121111111111111111111", "positions_angstrom": [[8.89, 4.002, 17.358], [9.276, 6.598, 9.196], [1.464, 10.14, 10.845], [2.996, 5.014, 5.479], [8.779, 2.439, 11.315], [7.453, 7.84, 12.117], [10.124, 2.426, 12.29], [8.142, 9.208, 14.305], [1.563, 6.036, 7.21], [9.012, 6.247, 10.72], [10.483, 10.258, 11.583], [9.256, 2.443, 7.763], [2.486, 1.594, 9.203], [5.947, 1.711, 16.197], [8.118, 1.306, 7.652], [5.734, 9.558, 13.202], [3.176, 8.5, 11.825], [5.619, 5.34, 8.75], [4.068, 0.417, 11.605], [3.102, 9.843, 10.877], [10.169, 3.475, 13.524], [3.418, 9.474, 7.733], [4.01, 5.94, 12.407], [8.483, 7.932, 8.677], [3.619, 7.72, 14.412], [4.455, 5.193, 6.181], [5.246, 6.572, 5.819], [1.819, 4.564, 6.546], [5.106, 2.386, 14.979], [4.248, 5.209, 7.839], [5.456, 0.472, 12.447], [1.792, 2.914, 10.02], [1.544, 6.848, 12.856], [0.947, 2.55, 11.341], [0.328, 7.123, 9.142], [2.624, 6.462, 10.218], [6.898, 8.475, 13.5], [2.973, 3.898, 10.565], [0.644, 3.569, 9.05], [4.739, 2.2, 7.896], [10.146, 8.079, 6.768], [4.772, 8.794, 7.157], [8.191, 6.358, 12.142], [6.522, 4.073, 8.23], [7.016, 1.912, 6.618], [3.622, 9.763, 9.335], [6.17, 6.789, 8.277], [6.748, 0.765, 11.518], [5.922, 2.996, 7.139], [5.887, 7.631, 6.904], [8.012, 1.165, 10.59], [8.675, 8.676, 7.252], [9.248, 0.053, 10.531], [8.685, 10.321, 7.3], [10.323, 0.858, 12.777], [0.257, 4.085, 6.443], [2.465, 3.141, 7.067], [9.371, 6.536, 13.273], [2.119, 8.528, 7.586], [7.323, 1.287, 9.067], [10.026, 3.853, 7.896], [3.101, 0.407, 7.0], [5.366, 3.873, 5.879], [3.094, 7.259, 12.967], [0.922, 7.451, 7.649], [0.125, 6.726, 16.425], [7.221, 5.17, 12.417], [9.201, 5.213, 8.297], [3.61, 5.404, 10.812], [5.16, 5.293, 10.271], [3.167, 1.871, 7.748], [7.318, 8.254, 6.414], [9.619, 2.299, 21.992], [8.264, 9.303, 23.452], [3.014, 5.799, 23.462], [8.264, 5.799, 23.454], [9.632, 5.798, 21.985], [6.963, 4.046, 23.091], [9.632, 9.3, 21.983], [6.936, 5.741, 19.672], [1.562, 9.226, 18.996], [8.573, 2.089, 15.533], [1.717, 7.549, 23.092], [6.969, 7.55, 23.083], [3.706, 3.981, 17.969], [8.206, 0.563, 21.502], [5.814, 2.301, 23.52], [9.996, 3.389, 15.781], [8.099, 7.335, 19.195], [2.956, 4.042, 21.511], [10.122, 5.467, 15.536], [1.709, 0.551, 23.099], [1.649, 6.356, 16.847], [4.018, 9.412, 19.912], [3.978, 2.274, 19.948], [6.912, 9.019, 19.413], [5.339, 9.61, 18.334], [0.562, 2.299, 23.522], [5.485, 4.047, 21.707], [4.985, 7.675, 15.903], [2.467, 3.89, 19.53], [4.38, 5.8, 21.99], [0.236, 4.047, 21.709], [5.824, 5.804, 23.512], [10.362, 8.786, 12.219], [8.927, 2.247, 19.777], [2.968, 7.551, 21.508], [5.484, 0.553, 21.707], [4.368, 2.301, 21.999], [8.758, 10.445, 17.475], [2.555, 0.584, 19.508], [4.23, 5.976, 19.843], [5.825, 9.298, 23.513], [6.625, 7.03, 17.555], [5.495, 7.551, 21.695], [6.42, 3.772, 18.175], [6.962, 0.552, 23.091], [5.806, 3.842, 14.838], [4.379, 9.301, 21.991], [10.469, 9.43, 17.652], [3.005, 2.302, 23.48], [2.73, 7.454, 19.366], [8.206, 4.04, 21.503], [8.262, 4.137, 19.294], [0.572, 5.803, 23.516], [0.087, 8.16, 15.55], [3.013, 9.302, 23.464], [1.418, 2.199, 19.363], [0.236, 0.554, 21.708], [2.955, 0.563, 21.513], [5.421, 5.549, 18.277], [6.285, 0.876, 18.746], [1.711, 4.046, 23.098], [8.256, 2.301, 23.471], [1.063, 0.277, 16.717], [0.246, 7.55, 21.699], [9.752, 7.384, 17.694], [8.219, 7.552, 21.498], [8.103, 0.39, 19.381], [2.743, 4.742, 16.136], [4.033, 7.921, 17.808], [0.572, 9.297, 23.515], [4.564, 5.736, 16.307], [5.862, 9.448, 16.385], [2.197, 4.728, 14.369], [7.18, 3.291, 16.361], [3.54, 2.482, 15.469], [5.731, 5.337, 13.561], [1.72, 5.759, 19.466], [9.735, 8.259, 13.892], [7.506, 0.338, 15.899], [0.521, 5.357, 13.627], [1.191, 7.477, 11.035], [5.256, 1.584, 13.58], [6.287, 7.227, 14.367], [9.385, 5.743, 19.846], [3.632, 0.76, 17.8], [9.465, 9.301, 19.702], [1.313, 3.132, 16.634], [5.028, 2.294, 18.2], [2.358, 1.532, 16.564]]}, "structure_after_r2SCAN": {"cell_angstrom": [10.5, 10.5, 29.0], "elements": "O Si O O O O Si O O O Si O O O Si O O Si O Si O Si O O O Si O Si Si O Si Si O O O O Si O O O O O Si O O O O O Si Si Si Si O O O O O O O O Si O O Si Si Si O O Si O Si O Hf O O O Hf Hf Hf O O O Hf Hf O O O Hf Hf O O Hf O O O O Hf O O Hf Hf Hf O O O O O O Hf O Hf O O O O O Hf O Hf Hf O Hf O Hf O O O O O O Hf O Hf O O O O O Hf Hf O O O O O Mg O Mg O Ga Mg Mg Mg O O O O O O Mg Ga", "tags": "10101111011001011011101010001011110111000010000100101010010000010110110022222221112212211212111112211222112221112121212121212121221122121211121111111111111111111", "positions_angstrom": [[8.681, 3.653, 17.148], [9.276, 6.598, 9.196], [1.388, 10.007, 10.748], [2.996, 5.014, 5.479], [8.701, 2.259, 11.303], [7.373, 7.611, 11.982], [10.064, 2.243, 12.228], [8.023, 8.948, 14.182], [1.563, 6.036, 7.21], [9.042, 6.148, 10.69], [10.422, 10.087, 11.505], [9.256, 2.443, 7.763], [2.486, 1.594, 9.203], [5.759, 1.393, 16.04], [8.118, 1.306, 7.652], [5.633, 9.294, 13.064], [3.043, 8.358, 11.77], [5.619, 5.34, 8.75], [3.965, 0.27, 11.602], [3.018, 9.717, 10.845], [10.063, 3.272, 13.459], [3.418, 9.474, 7.733], [3.948, 5.832, 12.355], [8.483, 7.932, 8.677], [3.517, 7.575, 14.36], [4.455, 5.193, 6.181], [5.246, 6.572, 5.819], [1.819, 4.564, 6.546], [4.965, 2.11, 14.82], [4.248, 5.209, 7.839], [5.402, 0.226, 12.339], [1.762, 2.87, 10.019], [1.456, 6.673, 12.804], [0.88, 2.452, 11.295], [0.328, 7.123, 9.142], [2.592, 6.366, 10.135], [6.79, 8.212, 13.366], [2.948, 3.822, 10.587], [0.644, 3.569, 9.05], [4.739, 2.2, 7.896], [10.146, 8.079, 6.768], [4.772, 8.794, 7.157], [8.133, 6.148, 12.059], [6.522, 4.073, 8.23], [7.016, 1.912, 6.618], [3.622, 9.763, 9.335], [6.17, 6.789, 8.277], [6.691, 0.48, 11.401], [5.922, 2.996, 7.139], [5.887, 7.631, 6.904], [7.96, 1.002, 10.56], [8.675, 8.676, 7.252], [9.197, -0.101, 10.455], [8.685, 10.321, 7.3], [10.3, 0.683, 12.698], [0.257, 4.085, 6.443], [2.465, 3.141, 7.067], [9.277, 6.325, 13.221], [2.119, 8.528, 7.586], [7.323, 1.287, 9.067], [10.026, 3.853, 7.896], [3.101, 0.407, 7.0], [5.366, 3.873, 5.879], [3.002, 7.11, 12.93], [0.922, 7.451, 7.649], [0.012, 6.398, 16.305], [7.195, 4.924, 12.272], [9.201, 5.213, 8.297], [3.573, 5.329, 10.773], [5.134, 5.252, 10.256], [3.167, 1.871, 7.748], [7.318, 8.254, 6.414], [9.274, 1.836, 21.723], [7.919, 8.84, 23.184], [2.668, 5.336, 23.194], [7.919, 5.335, 23.185], [9.287, 5.335, 21.717], [6.617, 3.583, 22.823], [9.286, 8.837, 21.715], [6.648, 5.353, 19.451], [1.302, 8.791, 18.7], [8.402, 1.749, 15.303], [1.372, 7.085, 22.824], [6.624, 7.086, 22.815], [3.506, 3.566, 17.722], [7.86, 0.1, 21.233], [5.469, 1.838, 23.252], [9.815, 3.04, 15.621], [7.85, 6.927, 18.941], [2.61, 3.578, 21.242], [10.081, 5.132, 15.412], [1.364, 0.088, 22.831], [1.556, 6.105, 16.737], [3.705, 8.995, 19.653], [3.678, 1.815, 19.673], [6.63, 8.596, 19.13], [5.055, 9.287, 18.143], [0.216, 1.836, 23.253], [5.139, 3.584, 21.439], [4.94, 7.302, 15.79], [2.197, 3.432, 19.25], [4.034, 5.336, 21.721], [-0.109, 3.583, 21.44], [5.479, 5.341, 23.243], [10.304, 8.616, 12.142], [8.665, 1.815, 19.528], [2.623, 7.088, 21.239], [5.138, 0.09, 21.439], [4.022, 1.837, 21.73], [8.544, 10.095, 17.235], [2.269, 0.143, 19.234], [3.914, 5.516, 19.577], [5.48, 8.834, 23.245], [6.488, 6.545, 17.258], [5.149, 7.088, 21.427], [6.197, 3.365, 17.965], [6.617, 0.089, 22.822], [5.684, 3.556, 14.692], [4.034, 8.838, 21.723], [10.247, 9.074, 17.373], [2.66, 1.839, 23.212], [2.438, 6.97, 19.055], [7.861, 3.577, 21.235], [7.979, 3.714, 19.077], [0.227, 5.34, 23.248], [-0.026, 7.865, 15.444], [2.668, 8.839, 23.195], [1.136, 1.753, 19.069], [-0.11, 0.09, 21.44], [2.609, 0.1, 21.244], [5.186, 5.135, 18.061], [6.036, 0.511, 18.569], [1.366, 3.583, 22.83], [7.911, 1.838, 23.202], [0.851, -0.046, 16.476], [-0.099, 7.087, 21.43], [9.557, 7.003, 17.502], [7.874, 7.088, 21.23], [7.844, -0.038, 19.135], [2.576, 4.417, 15.922], [3.914, 7.468, 17.627], [0.226, 8.833, 23.246], [4.379, 5.356, 16.066], [5.716, 9.102, 16.232], [2.143, 4.477, 14.132], [7.017, 2.95, 16.17], [3.377, 2.151, 15.221], [5.68, 5.055, 13.416], [1.42, 5.274, 19.195], [9.644, 8.047, 13.787], [7.314, 0.009, 15.692], [0.438, 5.13, 13.523], [1.158, 7.35, 11.005], [5.286, 1.36, 13.436], [6.198, 6.933, 14.188], [9.097, 5.31, 19.587], [3.409, 0.342, 17.527], [9.17, 8.852, 19.459], [1.16, 2.782, 16.396], [4.798, 1.902, 17.962], [2.183, 1.17, 16.302]]}, "run_times": ["melt and quench of 2 cells with the learned potential PET-MAD, 64 runs (161 atoms): 2,047 to 5,762 s each on 4 vCPUs (AMD EPYC, Intel Xeon).", "r²SCAN relaxation, 128 runs (161 atoms): 95 to 1,109 s each on 16 vCPUs (AMD EPYC, Intel Xeon).", "HSE06 single point, 4 runs (161 atoms): 437 to 727 s each on 16 vCPUs (AMD EPYC, Intel Xeon)."]}